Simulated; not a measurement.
{"formula": "Sc4Co3In16", "space_group": "P4/mmm", "property": "relaxed structure and formation energy", "method": {"name": "r²SCAN", "program": "dft", "known_error": "On alloys and other crystals with few anions or none in our tests, it missed measured formation enthalpies by 0.05 eV per atom and volumes by 1.5% on average. Its competing phases and elements may have used any of our builds. Put on one zero, their energies agreed within 0.13 meV per atom in nine of ten, but about one magnetic run in fifty ended in another state."}, "notes": ["A learned potential took the relaxation's first steps, and DFT finished it. No distortion of lower symmetry was looked for, except any that an order of spins or orbitals brings, so the crystal may be unstable against one.", "The hull is built from a list of measured and predicted phases of these elements, in the same method. Most of those were relaxed by a learned potential and then loosely by DFT, which in a few left the potential's cell as it was.", "In our tests the cohesive energies of 22 transition metals missed by 0.4 eV per atom on average, and a compound carries its elements' errors in proportion.", "The states at the Fermi level are averaged over about 0.1 eV.", "A label such as Co1 counts that element's sites, in the structure's order.", "The formation energy is relative to hcp Sc (ferromagnetic in r²SCAN, unlike the real metal; the moments lower that metal by about 40 meV per Sc atom), ferromagnetic fcc Co (lower in r²SCAN than its usual form) and tetragonal In.", "Our list of phases has no other structure of this formula, so none was compared.", "r²SCAN puts the magnetic metals Cr, Fe and Co too low in energy beside many of their compounds, so one that has been made can seem unstable, most of all where that element is among its competing phases. In our tests, the formation energies of CoSb, Co₂P, Zr₂Co, HfCo₂, FeGe, FeSi and Cr₃Si lay about 0.1 to 0.2 eV per atom above measured ones, but those of Pt's alloys with Cr or Fe (CrPt₃, FePt, FePt₃ and Fe₃Pt) lay about as far below."], "values": {"formation_energy_eV_per_atom": -0.227, "energy_above_hull_meV_per_atom": 55, "cohesive_energy_eV_per_atom": 3.21, "band_gap_eV": 0.0, "states_at_fermi_level_per_eV_per_atom": 0.25, "unenhanced_sommerfeld_coefficient_mJ_per_K2_per_mol_of_atoms": 0.58, "density_g_per_cm3": 7.45, "volume_Å3_per_atom": 21.25, "magnetic_order": "none", "list_of_orders": [{"order": "spins opposed in all of the Co2–Co2 pairs at 4.53 Å and none at 11.90 Å (0.4 μB on Co)", "energy_meV_per_magnetic_atom": -0.6}, {"order": "spins opposed in all of the Co2–Co2 pairs at 4.53 Å and all at 11.90 Å (0.3 μB on Co)", "energy_meV_per_magnetic_atom": -0.1}, {"order": "no moments", "energy_meV_per_magnetic_atom": 0}], "dimensions_of_bonding": 3, "is_polar": false, "nearest_neighbours_Å": {"Co–In": 2.46, "In–In": 2.87, "Sc–In": 3.13}, "neighbours": {"Sc": "12 In (4 at 3.13, 4 at 3.21 and 4 at 3.28 Å)", "Co1": "6 In (4 at 2.46 and 2 at 2.48 Å) [octahedron]", "Co2": "8 In at 2.68 Å [cube]", "In1 and In3": "1 Co at 2.46 to 2.48 Å, 4 In at 2.93 to 3.11 Å and 4 Sc at 3.21 to 3.28 Å", "In2": "8 In (4 at 3.11 and 4 at 3.15 Å) and 4 Sc at 3.21 Å [cuboctahedron]", "In4": "2 Co at 2.68 Å, 7 In at 2.87 to 3.22 Å and 2 Sc at 3.13 Å"}, "shortest_distances_of_other_pairs_Å": {"Sc–Co": 3.59}, "lowest_mixture_of_other_formulas": [{"formula": "ScIn4", "space_group": "Im-3m", "share_of_atoms": 0.87, "formation_energy_eV_per_atom": -0.324, "structure_is_from": "our own calculations"}, {"formula": "Co", "share_of_atoms": 0.13}], "energy_above_that_mixture_meV_per_atom": 55}, "structure": {"cell": {"a": 6.41, "c": 11.897}, "sites": [["Sc", "4i", 0, 0.5, 0.1982], ["Co", "1a", 0, 0, 0], ["Co", "2e", 0, 0.5, 0.5], ["In", "2g", 0, 0, 0.2087], ["In", "2h", 0.5, 0.5, 0.1944], ["In", "4j", 0.2711, 0.2711, 0], ["In", "8r", 0.2508, 0.2508, 0.3794]], "relaxed_in": "r²SCAN", "before_relaxation": {"source": "a guess, made by putting other elements into a known structure and scaling its cell", "space_group": "P4/mmm", "cell": {"a": 6.361, "c": 11.845}, "sites": [["Sc", "4i", 0, 0.5, 0.1966], ["Co", "1a", 0, 0, 0], ["Co", "2e", 0, 0.5, 0.5], ["In", "2g", 0, 0, 0.2105], ["In", "2h", 0.5, 0.5, 0.1954], ["In", "4j", 0.2723, 0.2723, 0], ["In", "8r", 0.2502, 0.2502, 0.385]]}}, "notes_on_the_results": {"notes": ["This is the lowest state found from nine collinear starts. The list's distances and energies, per magnetic atom, are from rougher runs with fewer k-points, on the structure relaxed from parallel spins. With the two compared states relaxed and with the full k-points, the lowest of them no longer lies lower. The atoms that count as magnetic here are 2/3 of the Co."]}, "run_times": {"relaxation_and_ground_state": ["The learned potential PET-OMat, first guess at the structure, which DFT may not use (23 atoms): 11 s on 4 vCPUs (AMD EPYC).", "r²SCAN single point, 3 runs (23 atoms): from 24 s (108 k-points, light settings) to 34 s (18 k-points, spin-polarised) on 4 vCPUs (Intel Xeon), summing to 84 s.", "r²SCAN single point, 12 runs: from 14 s (23 atoms, 192 k-points) to 2.9 min (92 atoms, 3×3×3 k-mesh, spin-polarised, light settings) on 16 vCPUs (Intel Xeon), summing to 11 min.", "r²SCAN relaxation (23 atoms, 72 k-points, 5 steps): 15 s on 16 vCPUs (Intel Xeon).", "r²SCAN single point with band energies (23 atoms, 100 k-points, bands at 63 k-points): 37 s on 16 vCPUs (Intel Xeon).", "Together these used 3.3 vCPU-hours."]}}